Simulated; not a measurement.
{"formula": "YCoGa", "space_group": "C2/m", "property": "plasma frequency and Fermi velocity", "method": {"name": "r²SCAN", "program": "The DFT code and BoltzTraP2 26.3.1", "known_error": "In our tests on 28 metals, its plasma frequencies missed the measured ones by 13% in the median and were mostly too high, most of all in the magnets Fe and FeSn, at 1.7 and 2.6 times the measured."}, "notes": ["BoltzTraP2 interpolated the bands from 5193 irreducible k-points. The sums over the Fermi surface are at 300 K, without spin–orbit coupling. The plasma frequency is Drude's, unscreened. All electrons are taken to have one mean free path λ, which isn't calculated. Correlations that make electrons heavier are left out.", "These are the figures of the magnetic order that is given, and can change much with that order.", "The remaining notes are on the crystal's structure and ground state.", "r²SCAN puts the magnetic metals Cr, Fe and Co too low in energy beside many of their compounds, so one that has been made can seem unstable, most of all where that element is among its competing phases.", "r²SCAN can give a metal moments that are too large, or that the real one lacks, and can choose the wrong order."], "caution": "The crystal's structure or ground state is in some doubt; see the notes after the results.", "structure": {"cell": {"a": 11.682, "b": 4.035, "c": 4.943, "beta": 104.69}, "sites": [["Y", "4i", 0.1156, 0, 0.3207], ["Co", "4i", 0.2121, 0, 0.8935], ["Ga", "4i", 0.4108, 0, 0.2046]], "relaxed_in": "r²SCAN", "starting_structure": "a calculated one from the Alexandria database"}, "values": {"plasma_frequency_eV": 2.02, "rms_fermi_velocity_1e5_m_per_s": 2.17, "resistivity_times_mean_free_path_1e-16_ohm_m2": 28.8, "lowest_plasma_frequency_eV": 1.66, "highest_plasma_frequency_eV": 2.32, "resistivity_times_mean_free_path_along_best_axis_1e-16_ohm_m2": 22.0, "resistivity_times_mean_free_path_along_worst_axis_1e-16_ohm_m2": 41.6}, "ground_state": {"method": "r²SCAN", "program": "dft", "energy_above_hull_meV_per_atom": 94, "magnetic_order": "antiferromagnetic"}, "notes_on_the_results": {"notes": ["The plasma frequency is 2.32 eV along b, 2.04 at 19° from the normal to the ab plane and 1.66 at 19° from a, with a root mean square of 2.02. On their own k-mesh, these sums have 0.63 states per eV and atom at the Fermi level.", "The resistivity times λ is 22.0 × 10⁻¹⁶ Ω m² along b, 28.7 at 21° from the normal to the ab plane and 41.6 along [10−1], with a harmonic mean of 28.8.", "The remaining notes are on the crystal's structure and ground state.", "Another structure of this formula, one from the Materials Project in space group Pnma, lies 42 meV per atom below the crystal."]}, "run_times": {"this_property": ["r²SCAN single point with band energies, 18 runs (12 atoms, 400 k-points, spin-polarised): from 33 s (bands at 649 k-points) to 71 s (bands at 636 k-points) on 16 vCPUs (AMD EPYC), summing to 15 min.", "BoltzTraP2, band interpolation and Boltzmann transport, 4 runs (12 atoms): from 4 s (10 bands, 111 irreducible k-points) to 19 s (14 bands, 1,909 irreducible k-points) on 4 vCPUs (Intel Xeon), summing to 34 s.", "BoltzTraP2, band interpolation and Boltzmann transport (12 atoms, 14 bands, 5,193 irreducible k-points): 78 s on 32 vCPUs (AMD EPYC).", "Together these used 4.8 vCPU-hours."]}}